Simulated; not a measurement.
{"formula": "CrSnAsO6", "space_group": "P4_2nm", "property": "electric field gradients and quadrupole couplings", "method": {"name": "r²SCAN+U (U = 1 eV on Cr)", "program": "dft", "known_error": "In our tests on 74 crystals, none a known magnet or with a U, 83 quadrupole couplings lay typically 10% from the measured ones, but small ones can be far off, and in four salts with nearly degenerate d orbitals Fe's Mössbauer splittings were mostly 1.6 to 3 times too large."}, "notes": ["The gradients are for atoms at rest. Vzz is the tensor's principal value of largest size. A coupling is the size of eQVzz/h, for the isotope's tabulated quadrupole moment Q (Stone, IAEA, INDC(NDS)-0833, 2021). A site's number counts its element's sites in the structure's order.", "Spin–orbit coupling is left out, which can move the gradients at and beside Sn. In our tests it moved some heavy elements' by next to nothing, and Bi's in Bi₂Se₃ by over half.", "The gradients are those of the magnetic state, whose order, uneven filling of the orbitals or slight distortion can give a site a gradient or an asymmetry that the structure's symmetry forbids. Where it makes a site's atoms differ, the largest is given. An NQR line leaves out the hyperfine field of that order, which would split it.", "The remaining notes are on the crystal's structure and ground state.", "In our tests on oxides, the gap in r²SCAN with a U missed measured ones by 0.5 eV on average, and was about as often too wide as too narrow.", "r²SCAN+U can choose the wrong magnetic order, or give one to a crystal that really has none."], "caution": "Some of these results are doubtful; see the notes after them.", "structure": {"cell": {"a": 4.548, "c": 8.997}, "sites": [["Cr", "2a", 0, 0, 0], ["Sn", "2a", 0, 0, 0.3315], ["As", "2a", 0, 0, 0.6657], ["O", "4c", 0.1824, 0.1824, 0.8229], ["O", "4c", 0.1912, 0.1912, 0.5134], ["O", "4c", 0.2111, 0.2111, 0.1623]], "relaxed_in": "r²SCAN+U (U = 1 eV on Cr)", "starting_structure": "a calculated one from the Alexandria database"}, "values": {"sites": {"Cr": {"Vzz_1e21_V_per_m2": 1.07, "asymmetry": 0.27, "isotope": "53Cr", "quadrupole_coupling_size_MHz": 3.87, "highest_NQR_line_MHz": 1.96}, "Sn": {"Vzz_1e21_V_per_m2": -4.63, "asymmetry": 0.71}, "As": {"Vzz_1e21_V_per_m2": -2.19, "asymmetry": 0.84, "Vzz_axis": "along c", "isotope": "75As", "quadrupole_coupling_size_MHz": 16.5, "highest_NQR_line_MHz": 9.16}, "O1": {"Vzz_1e21_V_per_m2": -11.6, "asymmetry": 0.86, "isotope": "17O", "quadrupole_coupling_size_MHz": 7.19, "highest_NQR_line_MHz": 1.95}, "O2": {"Vzz_1e21_V_per_m2": -12.6, "asymmetry": 0.76, "isotope": "17O", "quadrupole_coupling_size_MHz": 7.77, "highest_NQR_line_MHz": 2.14}, "O3": {"Vzz_1e21_V_per_m2": -12.8, "asymmetry": 0.9, "isotope": "17O", "quadrupole_coupling_size_MHz": 7.9, "highest_NQR_line_MHz": 2.12}}}, "ground_state": {"method": "r²SCAN+U", "program": "dft", "energy_above_hull_meV_per_atom": 28, "magnetic_order": "antiferromagnetic"}, "notes_on_the_results": {"notes": ["By Löwdin's projections, As's p orbital along the axis of Vzz holds 0.65 electrons, and the two across it 0.66 each on average. These counts move charge from anions to cations, so they compare only between sites with like neighbours, and to about 0.03 electron. In our tests an imbalance of under 0.2 electron followed the gradient poorly.", "Where the asymmetry is near 1, Vzz's sign and axis say little."]}, "run_times": {"this_property": ["r²SCAN+U single point with electric field gradients (36 atoms, 96 k-points, spin-polarised): 48 s on 16 vCPUs (AMD EPYC).", "r²SCAN+U single point (36 atoms, 96 k-points, spin-polarised): 65 s on 16 vCPUs (AMD EPYC).", "Together these used 30 vCPU-minutes."]}}